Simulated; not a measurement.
{"formula": "Ba3LaIrO6", "space_group": "R-3c", "property": "large polarons", "method": {"name": "r²SCAN, by Fröhlich's model and Feynman's solution of it, from the band masses, the Born charges and the vibrations at Γ", "program": "dft", "known_error": "In our tests on six simple semiconductors and halides, the electrons' coupling lay within 20% of the value that follows from measurements in five (listed by Devreese, arXiv:cond-mat/0004497) and was half of it in CuCl (whose measured phonon we took from memory), and holes, edges of d or f bands and compounds of Pb, Bi or Po weren't tested."}, "notes": ["Spin–orbit coupling is left out. Where an edge is made of the levels of Ir, other than s levels, it can change that carrier's mass severalfold, and the other values change with the mass.", "Masses are in electron masses, at the polar phonons' energy from each band edge, and α is the Fröhlich coupling. The model leaves out short-range forces, which can trap a carrier whatever its α.", "Here k is in the reciprocal vectors of the cell that is given.", "The remaining notes are on the crystal's structure and ground state.", "In our tests on compounds of Rh, Ir, Pd, Pt or Au with oxygen or a halogen, the gap in r²SCAN was typically 30 to 50% narrower than HSE06's, which may itself be too wide.", "With spin–orbit coupling a gap in r²SCAN is usually too narrow, so it needn't be nearer the real one than the gap without."], "caution": "Some of these results are doubtful; see the notes after them.", "structure": {"cell": {"a": 10.362, "c": 11.957}, "sites": [["Ba", "18e", 0.3686, 0, 0.25], ["La", "6a", 0, 0, 0.25], ["Ir", "6b", 0, 0, 0], ["O", "36f", 0.0203, 0.174, 0.3932]], "relaxed_in": "r²SCAN", "starting_structure": "a guess, made by putting other elements into another crystal's structure, and relaxing or resizing it with learned potentials"}, "values": {"electron_frohlich_coupling": 3.56, "electron_polaron_binding_meV": 158, "electron_polaron_mass_m_e": 3.1, "hole_frohlich_coupling": 4.85, "hole_polaron_binding_meV": 225, "hole_polaron_mass_m_e": 13, "mean_longitudinal_polar_phonon_meV": 43}, "ground_state": {"method": "r²SCAN", "program": "dft", "energy_above_hull_meV_per_atom": 0, "magnetic_order": "none"}, "notes_on_the_results": {"notes": ["ε∞ is 4.84 and ε₀ is 17.3, and 1/ε∞ − 1/ε₀, as a mean over directions, is 0.149. The longitudinal polar modes that screen most lie between 20 and 66 meV. One mean stands for them only roughly.", "Electrons, at Γ: the conductivity mass is 1.0, and α uses ⟨√m⟩² = 1.6. Summed over the polar modes, α is 3.56, and with a mean phonon of 42 meV the length √(ħ/2mω) is 7.5 Å. The polaron is bound by 158 meV, and its mass is 3.1. With the band's anisotropy, the coupling adds to the polaron's mass, to first order, as α = 5.05 would in a round band. By direction and band, the masses run from about 0.40 to 4.2 or more, so one mass stands for them only roughly.", "Holes, at the zone-boundary point k = (0.5, 0.5, 0): the conductivity mass is 3.5, and α uses ⟨√m⟩² = 3.1. Summed over the polar modes, α is 4.85, and with a mean phonon of 43 meV the length √(ħ/2mω) is 5.3 Å. The polaron is bound by 225 meV, and its mass is 13. So heavy a carrier, with so short a length, may really be a small polaron, which this model doesn't describe.", "Each band within 0.12 eV of an edge is calculated out to 0.4 Å⁻¹ from it, and interpolated smoothly between the calculated directions. The conductivity mass is from the carriers' mean squared speed in those bands, by Boltzmann's weights. Their kT is set to two fifths of the phonons' energy, so that a parabolic band's current would be carried at that energy.", "For the coupling and the range of masses, a band is taken as a parabola in each direction, which understates α and the polaron's mass where it flattens further out. Where it doesn't reach the phonons' energy, the parabola is fitted where it comes nearest to that, and is rough. In the coupling, a split-off band counts by its Boltzmann factor at 300 K, or is left out if it's over 0.04 eV away and flat in some direction. A polaron's mass is the conductivity mass times the factor that Feynman's whole solution gives for the ellipsoid that best fits its band."]}, "run_times": {"this_property": ["r²SCAN DFPT Γ-point phonons, permittivity and Born charges with their ground state (22 atoms, 54 k-points, further k-points of its own for the field's response): 77 s on 16 vCPUs (AMD EPYC).", "r²SCAN single point with band energies, 2 runs (22 atoms, 32 k-points): 15 s (bands at 56 k-points) and 18 s (bands at 105 k-points) on 16 vCPUs (AMD EPYC).", "Together these used 29 vCPU-minutes."]}}